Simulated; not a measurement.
{"formula": "LaScGe2", "space_group": "Pnma", "property": "orbital make-up of the electronic states", "method": {"name": "r²SCAN, with Löwdin's projections of the states", "program": "our DFT code", "known_error": "In our tests on 61 crystals, our DFT code and VASP agreed within 0.05 eV on a centre and 1 point on a share nine times in ten, but another choice of orbitals often changes a share by 10 to 60% of itself, and typically moves a centre by 0.1 eV, or by 0.3 for an early metal's d and 0.7 for a metal's p."}, "notes": ["Our DFT code projects the states on free atoms' orbitals, made orthogonal by Löwdin's method, and our own script averages over energy, so counts and shares are approximate.", "A shell's centre is the mean energy of the middle 80% of its filled states, over all its element's atoms, and its marks are the means around their 10% and 90% points. Its count includes its share of the bonds, so a formally empty shell has one too.", "Energies are from the Fermi level, and states are counted down to −12 eV, or −17 for La 5d, Sc 3d, Ge 4s and Ge 4p. A shell may have gaps between its marks, so its centre is a mean and needn't be a level. Weight in a distant band can pull a mark far out, and the centre too.", "Densities of states are of both spins, and are converged to about 5%, except beside narrow peaks and in dips. Those at the Fermi level are averaged over about 0.1 eV, so beside a steep edge they take in its tail.", "The rest of the states lies in shells that aren't named, such as most elements' outer s, or in no orbital, as between the atoms. Most metals' empty p shells aren't projected on, so their neighbours' counts and shares take in part of that weight.", "The d shells of La and Sc are wide enough to take in part of the neighbours' states, so their weight in the filled states and at the Fermi level can be too high.", "The f shell of La is empty in the free atom, so its count is mixed in from other states, and its weight in the filled states and at the Fermi level depends much on the projection."], "structure": {"cell": {"a": 8.335, "b": 3.999, "c": 11.244}, "sites": [["La", "4c", 0.1294, 0.25, 0.1348], ["Sc", "4c", 0.4926, 0.25, 0.8917], ["Ge", "4c", 0.1669, 0.25, 0.8113], ["Ge", "4c", 0.2357, 0.25, 0.443]], "relaxed_in": "r²SCAN", "starting_structure": "a calculated one from the Alexandria database"}, "values": {"filled_shells": {"La 5d": {"electrons_per_atom": 2.2, "centre_eV": -2.26, "lower_mark_eV": -7.3, "upper_mark_eV": -0.4}, "La 4f": {"electrons_per_atom": 0.2, "centre_eV": -1.55, "lower_mark_eV": -5.0, "upper_mark_eV": -0.2}, "Sc 3d": {"electrons_per_atom": 1.8, "centre_eV": -1.54, "lower_mark_eV": -5.4, "upper_mark_eV": -0.2}, "Ge 4s": {"electrons_per_atom": 1.4, "centre_eV": -8.78, "lower_mark_eV": -10.7, "upper_mark_eV": -5.7}, "Ge 4p": {"electrons_per_atom": 2.9, "centre_eV": -2.78, "lower_mark_eV": -6.0, "upper_mark_eV": -1.2}}, "states_at_the_fermi_level_per_eV_per_atom": 0.6, "mean_states_per_eV_per_atom_in_ranges_from_the_fermi_level": {"−1.5 to 0 eV": 0.44, "−0.3 to 0 eV": 0.61, "0 to 0.3 eV": 0.57, "0 to 1.5 eV": 0.74}, "shares_at_the_fermi_level_percent": {"Sc 3d": 47, "La 5d": 22, "Ge 4p": 19, "La 4f": 4, "Ge 4s": 2, "the rest": 6}, "states_at_the_fermi_level_per_eV_per_atom_of_its_element": {"La 5d": 0.53, "La 4f": 0.098, "Sc 3d": 1.13, "Ge 4s": 0.019, "Ge 4p": 0.22}}, "ground_state": {"method": "r²SCAN", "program": "our DFT code", "energy_above_hull_meV_per_atom": 78, "magnetic_order": "none"}, "notes_on_the_results": {"notes": ["Within 1.5 eV of the Fermi level the density of states, per eV and atom and averaged over about 0.1 eV, is highest (0.92) at +1.15 eV. Within 1.5 eV of the Fermi level it is lowest (0.22) at −1.35 eV."]}, "run_times": {"this_property": ["Our DFT code, r²SCAN single point with density of states (16 atoms, 180 k-points, 816-point k-mesh for the density of states): 2.0 min on 16 vCPUs (Intel Xeon)."]}}